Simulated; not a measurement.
{"formula": "C10H8Ag3ClN2O4S2", "space_group": "C2/c", "property": "orbital make-up of the electronic states", "method": {"name": "r²SCAN+rVV10, with Löwdin's projections of the states", "program": "our DFT code", "known_error": "In our tests on 61 crystals, our DFT code and VASP agreed within 0.05 eV on a centre and 1 point on a share nine times in ten, but another choice of orbitals often changes a share by 10 to 60% of itself, and typically moves a centre by 0.1 eV, or by 0.3 for an early metal's d and 0.7 for a metal's p."}, "notes": ["Our DFT code projects the states on free atoms' orbitals, made orthogonal by Löwdin's method, and our own script averages over energy, so counts and shares are approximate.", "A shell's centre is the mean energy of the middle 80% of its filled states, over all its element's atoms, and its marks are the means around their 10% and 90% points. Its count includes its share of the bonds, so a formally empty shell has one too.", "What a shell has below the lowest energy that is counted, as in the 2s bands of N, O and F, is left out, so its count can be short.", "Energies are from the valence-band top, and states are counted down to −12 eV. A shell may have gaps between its marks, so its centre is a mean and needn't be a level. Weight in a distant band can pull a mark far out, and the centre too.", "The shares of the highest filled and the lowest empty state are means over any states that are degenerate with them. Those within 0.3 eV can differ, since a flatter band nearby can outweigh that state.", "The rest of the states lies in shells that aren't named, such as most elements' outer s, or in no orbital, as between the atoms. Most metals' empty p shells aren't projected on, so their neighbours' counts and shares take in part of that weight.", "The remaining notes are on the crystal's structure and ground state.", "r²SCAN+rVV10 puts Cu's and Ag's filled d levels too high, so such a compound's gap is typically 0.6 to 1.1 eV too narrow, and can close."], "values": {"filled_shells": {"Ag 4d": {"electrons_per_atom": 9.8, "centre_eV": -3.18, "lower_mark_eV": -4.7, "upper_mark_eV": -1.7}, "C 2p": {"electrons_per_atom": 2.6, "centre_eV": -5.71, "lower_mark_eV": -9.5, "upper_mark_eV": -2.3}, "O 2p": {"electrons_per_atom": 4.7, "centre_eV": -4.55, "lower_mark_eV": -9.2, "upper_mark_eV": -2.2}, "N 2p": {"electrons_per_atom": 3.4, "centre_eV": -5.15, "lower_mark_eV": -9.6, "upper_mark_eV": -1.8}, "H 1s": {"electrons_per_atom": 0.6, "centre_eV": -6.68, "lower_mark_eV": -9.8, "upper_mark_eV": -4.2}, "S 3p": {"electrons_per_atom": 4.4, "centre_eV": -3.66, "lower_mark_eV": -6.9, "upper_mark_eV": -0.7}, "Cl 3p": {"electrons_per_atom": 1.4, "centre_eV": -9.14, "lower_mark_eV": -9.3, "upper_mark_eV": -7.4}}, "shares_within_0.3_eV_of_the_valence_band_top_percent": {"S 3p": 39, "Ag 4d": 31, "C 2p": 15, "N 2p": 9, "the rest": 5}, "shares_within_0.3_eV_of_the_conduction_band_bottom_percent": {"C 2p": 59, "N 2p": 21, "S 3p": 2, "Ag 4d": 1, "the rest": 15}, "shares_of_the_highest_filled_state_percent": {"S 3p": 39, "Ag 4d": 30, "C 2p": 16, "N 2p": 11, "the rest": 4}, "shares_of_the_lowest_empty_state_percent": {"C 2p": 64, "N 2p": 24, "S 3p": 1, "Ag 4d": 1, "the rest": 10}}, "structure": {"cell": {"a": 9.81, "b": 23.28, "c": 6.771, "beta": 113.69}, "sites": [["Ag", "4e", 0, 0.0551, 0.25], ["Ag", "8f", 0.123, 0.4674, 0.1436], ["C", "8f", -0.0044, 0.2835, 0.5178], ["C", "8f", 0.0748, 0.3361, 0.0404], ["C", "8f", 0.1497, 0.3843, 0.5637], ["C", "8f", 0.1504, 0.2825, 0.6103], ["C", "8f", 0.2291, 0.3332, 0.6348], ["O", "8f", 0.0557, 0.1481, 0.6236], ["O", "8f", 0.1197, 0.0761, 0.8944], ["N", "8f", 0.0002, 0.3855, 0.4829], ["H", "8f", 0.0675, 0.2443, 1.0006], ["H", "8f", 0.1503, 0.166, 0.2958], ["H", "8f", 0.1951, 0.3401, 0.1078], ["H", "8f", 0.2082, 0.2421, 0.6621], ["S", "8f", 0.2383, 0.4493, 0.5556], ["Cl", "4e", 0, 0.8879, 0.25]], "relaxed_in": "r²SCAN+rVV10", "starting_structure": "a measured one from the Crystallography Open Database"}, "ground_state": {"method": "r²SCAN+rVV10", "program": "our DFT code", "energy_above_hull_meV_per_atom": 508, "magnetic_order": "none"}, "notes_on_the_results": {"notes": ["The remaining notes are on the crystal's structure and ground state.", "Its volume ends 7% smaller and its cell's c ends 6% shorter than in the measured structure from which it began. The calculation leaves out thermal and zero-point expansion."]}, "run_times": {"this_property": ["Our DFT code, r²SCAN+rVV10 single point with density of states (60 atoms, 4×4×4 k-mesh, 9×9×9 k-mesh for the density of states): 9.7 min on 16 vCPUs (AMD EPYC)."]}}